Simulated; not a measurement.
{"series": "A molecule breaks one of a surface atom's bonds (the etchant: HF; the surface: Si(100)-(2×1), with one H on each dimer atom; the site: 1; the bond: to *Si (a back bond); the atom's end groups: F; the atom's bonds to the solid: 3; the reacting element: Ge)", "what_changes": "the proton's relay", "about": "These values are gathered from the members' own records, and the series may have further members that aren't given here. A pair of members is compared in the methods that have both. The methods disagree on it if two put it in opposite orders, each by more than any stated margin, and it's otherwise too close to tell if one is within that margin. Signs are counted likewise. A percentage is null where the mean size is within the margin. Agreement between methods doesn't show that they're right.", "quantities": [{"quantity": "the barrier from the lowest earlier minimum on the surface to the saddle, in eV", "methods_and_checks": [{"for": ["H₂O"], "about": "Plane-wave PAW DFT on slabs in the DFT code, with no zero-point terms. A learned potential proposed the structures, r²SCAN+rVV10 converged them, and any other method is a single point on those. Where 17 saddles from the same search were set against experiments, mostly for small molecules on silicon and metals, r²SCAN+rVV10's energy from the gas was off by 0.38 eV on average (70% of their mean size), and too low in 16. Against seven measured activation energies of eliminations from silanes, halodisilanes and germanes in the gas, r²SCAN+rVV10 with zero-point terms was off by 0.18 eV on average (8%), and missed our mark on the changes between like reactions (0.28 eV off, or about 100% of their mean size). On those molecules ωB97M-V (7%) and CCSD(T) (5%) met our marks. The highest step of one atom's removal didn't predict the measured activation energies of eight whole etches of Si and SiO₂, and missed our mark. Three of those, all by halogens or their atoms, had a stage for which no path to a stable product was found, and the other five were off by 0.8 eV on average (about 80%). RPBE has no dispersion term, so can put a state that dispersion binds, as it does a large adsorbed molecule, far too high. The methods' agreement is therefore also counted without it."}, {"for": ["none"], "about": "Plane-wave PAW DFT on slabs in the DFT code, with no zero-point terms. A learned potential proposed the structures, r²SCAN+rVV10 converged them, and any other method is a single point on those. Where 17 saddles from the same search were set against experiments, mostly for small molecules on silicon and metals, r²SCAN+rVV10's energy from the gas was off by 0.38 eV on average (70% of their mean size), and too low in 16. Against seven measured activation energies of eliminations from silanes, halodisilanes and germanes in the gas, r²SCAN+rVV10 with zero-point terms was off by 0.18 eV on average (8%), and missed our mark on the changes between like reactions (0.28 eV off, or about 100% of their mean size). On those molecules ωB97M-V (7%) and CCSD(T) (5%) met our marks. The highest step of one atom's removal didn't predict the measured activation energies of eight whole etches of Si and SiO₂, and missed our mark. Three of those, all by halogens or their atoms, had a stage for which no path to a stable product was found, and the other five were off by 0.8 eV on average (about 80%). RPBE has no dispersion term, so can put a state that dispersion binds, as it does a large adsorbed molecule, far too high. The methods' agreement is therefore also counted without it. A value “on a cluster” is a hybrid's on the slab, corrected to the named method on a cluster that is cut from it, and so isn't independent of that hybrid's."}], "members": [{"member": "H₂O", "note": "Its own record lists a doubt.", "r²SCAN+rVV10": 1.81, "HSE06-D3(BJ)": 2.02, "rev-vdW-DF2": 1.77, "RPBE": 2.05, "ωB97M-V": 2.12}, {"member": "none", "note": "Its own record lists a doubt.", "r²SCAN+rVV10": 1.85, "CCSD(T) on a cluster": 2.23, "HSE06-D3(BJ)": 2.01, "rev-vdW-DF2": 1.77, "RPBE": 1.81, "ωB97M-V": 2.11}], "agreement": {"margin": 0.03, "all methods but RPBE and CCSD(T) on a cluster": {"on_each_member's_sign": {"agree": 2, "disagree": 0}, "on_each_pair's_order": {"agree": 0, "disagree": 0, "too_close_to_tell": 1}}, "all methods": {"on_each_member's_sign": {"agree": 2, "disagree": 0}, "on_each_pair's_order": {"agree": 0, "disagree": 1}}, "HSE06-D3(BJ) against r²SCAN+rVV10": {"on_each_member's_sign": {"agree": 2, "disagree": 0}, "on_each_pair's_order": {"agree": 0, "disagree": 0, "too_close_to_tell": 1}, "mean_difference": 0.185, "mean_absolute_difference_as_percent_of_the_mean_size": 10.1, "mean_absolute_difference_in_changes_between_members_as_percent_of_their_mean_size": 125.0}, "rev-vdW-DF2 against r²SCAN+rVV10": {"on_each_member's_sign": {"agree": 2, "disagree": 0}, "on_each_pair's_order": {"agree": 0, "disagree": 0, "too_close_to_tell": 1}, "mean_difference": -0.06, "mean_absolute_difference_as_percent_of_the_mean_size": 3.3, "mean_absolute_difference_in_changes_between_members_as_percent_of_their_mean_size": 100.0}, "ωB97M-V against r²SCAN+rVV10": {"on_each_member's_sign": {"agree": 2, "disagree": 0}, "on_each_pair's_order": {"agree": 0, "disagree": 0, "too_close_to_tell": 1}, "mean_difference": 0.285, "mean_absolute_difference_as_percent_of_the_mean_size": 15.6, "mean_absolute_difference_in_changes_between_members_as_percent_of_their_mean_size": 125.0}, "RPBE against r²SCAN+rVV10": {"on_each_member's_sign": {"agree": 2, "disagree": 0}, "on_each_pair's_order": {"agree": 0, "disagree": 1}, "mean_difference": 0.1, "mean_absolute_difference_as_percent_of_the_mean_size": 7.7, "mean_absolute_difference_in_changes_between_members_as_percent_of_their_mean_size": 700.0}}}, {"quantity": "the largest rise on the whole way from the reactants to the products, any desorption included, in eV", "methods_and_checks": [{"for": ["H₂O"], "about": "Plane-wave PAW DFT on slabs in the DFT code, with no zero-point terms. A learned potential proposed the structures, r²SCAN+rVV10 converged them, and any other method is a single point on those. Where 17 saddles from the same search were set against experiments, mostly for small molecules on silicon and metals, r²SCAN+rVV10's energy from the gas was off by 0.38 eV on average (70% of their mean size), and too low in 16. Against seven measured activation energies of eliminations from silanes, halodisilanes and germanes in the gas, r²SCAN+rVV10 with zero-point terms was off by 0.18 eV on average (8%), and missed our mark on the changes between like reactions (0.28 eV off, or about 100% of their mean size). On those molecules ωB97M-V (7%) and CCSD(T) (5%) met our marks. The highest step of one atom's removal didn't predict the measured activation energies of eight whole etches of Si and SiO₂, and missed our mark. Three of those, all by halogens or their atoms, had a stage for which no path to a stable product was found, and the other five were off by 0.8 eV on average (about 80%). RPBE has no dispersion term, so can put a state that dispersion binds, as it does a large adsorbed molecule, far too high. The methods' agreement is therefore also counted without it."}, {"for": ["none"], "about": "Plane-wave PAW DFT on slabs in the DFT code, with no zero-point terms. A learned potential proposed the structures, r²SCAN+rVV10 converged them, and any other method is a single point on those. Where 17 saddles from the same search were set against experiments, mostly for small molecules on silicon and metals, r²SCAN+rVV10's energy from the gas was off by 0.38 eV on average (70% of their mean size), and too low in 16. Against seven measured activation energies of eliminations from silanes, halodisilanes and germanes in the gas, r²SCAN+rVV10 with zero-point terms was off by 0.18 eV on average (8%), and missed our mark on the changes between like reactions (0.28 eV off, or about 100% of their mean size). On those molecules ωB97M-V (7%) and CCSD(T) (5%) met our marks. The highest step of one atom's removal didn't predict the measured activation energies of eight whole etches of Si and SiO₂, and missed our mark. Three of those, all by halogens or their atoms, had a stage for which no path to a stable product was found, and the other five were off by 0.8 eV on average (about 80%). RPBE has no dispersion term, so can put a state that dispersion binds, as it does a large adsorbed molecule, far too high. The methods' agreement is therefore also counted without it. A value “on a cluster” is a hybrid's on the slab, corrected to the named method on a cluster that is cut from it, and so isn't independent of that hybrid's."}], "members": [{"member": "H₂O", "note": "Its own record lists a doubt.", "r²SCAN+rVV10": 1.81, "HSE06-D3(BJ)": 2.02, "rev-vdW-DF2": 1.77, "RPBE": 2.05, "ωB97M-V": 2.12}, {"member": "none", "note": "Its own record lists a doubt.", "r²SCAN+rVV10": 1.85, "CCSD(T) on a cluster": 2.23, "HSE06-D3(BJ)": 2.01, "rev-vdW-DF2": 1.77, "RPBE": 1.81, "ωB97M-V": 2.11}], "agreement": {"margin": 0.03, "all methods but RPBE and CCSD(T) on a cluster": {"on_each_member's_sign": {"agree": 2, "disagree": 0}, "on_each_pair's_order": {"agree": 0, "disagree": 0, "too_close_to_tell": 1}}, "all methods": {"on_each_member's_sign": {"agree": 2, "disagree": 0}, "on_each_pair's_order": {"agree": 0, "disagree": 1}}, "HSE06-D3(BJ) against r²SCAN+rVV10": {"on_each_member's_sign": {"agree": 2, "disagree": 0}, "on_each_pair's_order": {"agree": 0, "disagree": 0, "too_close_to_tell": 1}, "mean_difference": 0.185, "mean_absolute_difference_as_percent_of_the_mean_size": 10.1, "mean_absolute_difference_in_changes_between_members_as_percent_of_their_mean_size": 125.0}, "rev-vdW-DF2 against r²SCAN+rVV10": {"on_each_member's_sign": {"agree": 2, "disagree": 0}, "on_each_pair's_order": {"agree": 0, "disagree": 0, "too_close_to_tell": 1}, "mean_difference": -0.06, "mean_absolute_difference_as_percent_of_the_mean_size": 3.3, "mean_absolute_difference_in_changes_between_members_as_percent_of_their_mean_size": 100.0}, "ωB97M-V against r²SCAN+rVV10": {"on_each_member's_sign": {"agree": 2, "disagree": 0}, "on_each_pair's_order": {"agree": 0, "disagree": 0, "too_close_to_tell": 1}, "mean_difference": 0.285, "mean_absolute_difference_as_percent_of_the_mean_size": 15.6, "mean_absolute_difference_in_changes_between_members_as_percent_of_their_mean_size": 125.0}, "RPBE against r²SCAN+rVV10": {"on_each_member's_sign": {"agree": 2, "disagree": 0}, "on_each_pair's_order": {"agree": 0, "disagree": 1}, "mean_difference": 0.1, "mean_absolute_difference_as_percent_of_the_mean_size": 7.7, "mean_absolute_difference_in_changes_between_members_as_percent_of_their_mean_size": 700.0}}}, {"quantity": "the saddle's energy from the gas, in eV", "methods_and_checks": [{"for": ["H₂O"], "about": "Plane-wave PAW DFT on slabs in the DFT code, with no zero-point terms. A learned potential proposed the structures, r²SCAN+rVV10 converged them, and any other method is a single point on those. Where 17 saddles from the same search were set against experiments, mostly for small molecules on silicon and metals, r²SCAN+rVV10's energy from the gas was off by 0.38 eV on average (70% of their mean size), and too low in 16. Against seven measured activation energies of eliminations from silanes, halodisilanes and germanes in the gas, r²SCAN+rVV10 with zero-point terms was off by 0.18 eV on average (8%), and missed our mark on the changes between like reactions (0.28 eV off, or about 100% of their mean size). On those molecules ωB97M-V (7%) and CCSD(T) (5%) met our marks. The highest step of one atom's removal didn't predict the measured activation energies of eight whole etches of Si and SiO₂, and missed our mark. Three of those, all by halogens or their atoms, had a stage for which no path to a stable product was found, and the other five were off by 0.8 eV on average (about 80%). RPBE has no dispersion term, so can put a state that dispersion binds, as it does a large adsorbed molecule, far too high. The methods' agreement is therefore also counted without it."}, {"for": ["none"], "about": "Plane-wave PAW DFT on slabs in the DFT code, with no zero-point terms. A learned potential proposed the structures, r²SCAN+rVV10 converged them, and any other method is a single point on those. Where 17 saddles from the same search were set against experiments, mostly for small molecules on silicon and metals, r²SCAN+rVV10's energy from the gas was off by 0.38 eV on average (70% of their mean size), and too low in 16. Against seven measured activation energies of eliminations from silanes, halodisilanes and germanes in the gas, r²SCAN+rVV10 with zero-point terms was off by 0.18 eV on average (8%), and missed our mark on the changes between like reactions (0.28 eV off, or about 100% of their mean size). On those molecules ωB97M-V (7%) and CCSD(T) (5%) met our marks. The highest step of one atom's removal didn't predict the measured activation energies of eight whole etches of Si and SiO₂, and missed our mark. Three of those, all by halogens or their atoms, had a stage for which no path to a stable product was found, and the other five were off by 0.8 eV on average (about 80%). RPBE has no dispersion term, so can put a state that dispersion binds, as it does a large adsorbed molecule, far too high. The methods' agreement is therefore also counted without it. A value “on a cluster” is a hybrid's on the slab, corrected to the named method on a cluster that is cut from it, and so isn't independent of that hybrid's."}], "members": [{"member": "H₂O", "note": "Its own record lists a doubt.", "r²SCAN+rVV10": 0.75, "HSE06-D3(BJ)": 1.08, "rev-vdW-DF2": 0.8, "RPBE": 1.67, "ωB97M-V": 1.13}, {"member": "none", "note": "Its own record lists a doubt.", "r²SCAN+rVV10": 1.29, "CCSD(T) on a cluster": 1.74, "HSE06-D3(BJ)": 1.53, "rev-vdW-DF2": 1.26, "RPBE": 1.62, "ωB97M-V": 1.56}], "agreement": {"margin": 0.03, "all methods but RPBE and CCSD(T) on a cluster": {"on_each_member's_sign": {"agree": 2, "disagree": 0}, "on_each_pair's_order": {"agree": 1, "disagree": 0}}, "all methods": {"on_each_member's_sign": {"agree": 2, "disagree": 0}, "on_each_pair's_order": {"agree": 0, "disagree": 1}}, "HSE06-D3(BJ) against r²SCAN+rVV10": {"on_each_member's_sign": {"agree": 2, "disagree": 0}, "on_each_pair's_order": {"agree": 1, "disagree": 0}, "mean_difference": 0.285, "mean_absolute_difference_as_percent_of_the_mean_size": 27.9, "mean_absolute_difference_in_changes_between_members_as_percent_of_their_mean_size": 16.7}, "rev-vdW-DF2 against r²SCAN+rVV10": {"on_each_member's_sign": {"agree": 2, "disagree": 0}, "on_each_pair's_order": {"agree": 1, "disagree": 0}, "mean_difference": 0.01, "mean_absolute_difference_as_percent_of_the_mean_size": 3.9, "mean_absolute_difference_in_changes_between_members_as_percent_of_their_mean_size": 14.8}, "ωB97M-V against r²SCAN+rVV10": {"on_each_member's_sign": {"agree": 2, "disagree": 0}, "on_each_pair's_order": {"agree": 1, "disagree": 0}, "mean_difference": 0.325, "mean_absolute_difference_as_percent_of_the_mean_size": 31.9, "mean_absolute_difference_in_changes_between_members_as_percent_of_their_mean_size": 20.4}, "RPBE against r²SCAN+rVV10": {"on_each_member's_sign": {"agree": 2, "disagree": 0}, "on_each_pair's_order": {"agree": 0, "disagree": 1}, "mean_difference": 0.625, "mean_absolute_difference_as_percent_of_the_mean_size": 61.3, "mean_absolute_difference_in_changes_between_members_as_percent_of_their_mean_size": 109.3}}}, {"quantity": "the adsorption energy, in eV", "methods_and_checks": [{"for": ["H₂O"], "about": "Plane-wave PAW DFT on slabs in the DFT code, with no zero-point terms. A learned potential proposed the structures, r²SCAN+rVV10 converged them, and any other method is a single point on those. Where 17 saddles from the same search were set against experiments, mostly for small molecules on silicon and metals, r²SCAN+rVV10's energy from the gas was off by 0.38 eV on average (70% of their mean size), and too low in 16. Against seven measured activation energies of eliminations from silanes, halodisilanes and germanes in the gas, r²SCAN+rVV10 with zero-point terms was off by 0.18 eV on average (8%), and missed our mark on the changes between like reactions (0.28 eV off, or about 100% of their mean size). On those molecules ωB97M-V (7%) and CCSD(T) (5%) met our marks. The highest step of one atom's removal didn't predict the measured activation energies of eight whole etches of Si and SiO₂, and missed our mark. Three of those, all by halogens or their atoms, had a stage for which no path to a stable product was found, and the other five were off by 0.8 eV on average (about 80%). RPBE has no dispersion term, so can put a state that dispersion binds, as it does a large adsorbed molecule, far too high. The methods' agreement is therefore also counted without it."}, {"for": ["none"], "about": "Plane-wave PAW DFT on slabs in the DFT code, with no zero-point terms. A learned potential proposed the structures, r²SCAN+rVV10 converged them, and any other method is a single point on those. Where 17 saddles from the same search were set against experiments, mostly for small molecules on silicon and metals, r²SCAN+rVV10's energy from the gas was off by 0.38 eV on average (70% of their mean size), and too low in 16. Against seven measured activation energies of eliminations from silanes, halodisilanes and germanes in the gas, r²SCAN+rVV10 with zero-point terms was off by 0.18 eV on average (8%), and missed our mark on the changes between like reactions (0.28 eV off, or about 100% of their mean size). On those molecules ωB97M-V (7%) and CCSD(T) (5%) met our marks. The highest step of one atom's removal didn't predict the measured activation energies of eight whole etches of Si and SiO₂, and missed our mark. Three of those, all by halogens or their atoms, had a stage for which no path to a stable product was found, and the other five were off by 0.8 eV on average (about 80%). RPBE has no dispersion term, so can put a state that dispersion binds, as it does a large adsorbed molecule, far too high. The methods' agreement is therefore also counted without it. A value “on a cluster” is a hybrid's on the slab, corrected to the named method on a cluster that is cut from it, and so isn't independent of that hybrid's."}], "members": [{"member": "H₂O", "note": "Its own record lists a doubt.", "r²SCAN+rVV10": -1.05, "HSE06-D3(BJ)": -0.95, "rev-vdW-DF2": -0.97, "RPBE": -0.39, "ωB97M-V": -1.0}, {"member": "none", "note": "Its own record lists a doubt.", "r²SCAN+rVV10": -0.56, "CCSD(T) on a cluster": -0.5, "HSE06-D3(BJ)": -0.48, "rev-vdW-DF2": -0.51, "RPBE": -0.19, "ωB97M-V": -0.54}], "agreement": {"margin": 0.03, "all methods but RPBE and CCSD(T) on a cluster": {"on_each_member's_sign": {"agree": 2, "disagree": 0}, "on_each_pair's_order": {"agree": 1, "disagree": 0}}, "all methods": {"on_each_member's_sign": {"agree": 2, "disagree": 0}, "on_each_pair's_order": {"agree": 1, "disagree": 0}}, "HSE06-D3(BJ) against r²SCAN+rVV10": {"on_each_member's_sign": {"agree": 2, "disagree": 0}, "on_each_pair's_order": {"agree": 1, "disagree": 0}, "mean_difference": 0.09, "mean_absolute_difference_as_percent_of_the_mean_size": 11.2, "mean_absolute_difference_in_changes_between_members_as_percent_of_their_mean_size": 4.1}, "rev-vdW-DF2 against r²SCAN+rVV10": {"on_each_member's_sign": {"agree": 2, "disagree": 0}, "on_each_pair's_order": {"agree": 1, "disagree": 0}, "mean_difference": 0.065, "mean_absolute_difference_as_percent_of_the_mean_size": 8.1, "mean_absolute_difference_in_changes_between_members_as_percent_of_their_mean_size": 6.1}, "ωB97M-V against r²SCAN+rVV10": {"on_each_member's_sign": {"agree": 2, "disagree": 0}, "on_each_pair's_order": {"agree": 1, "disagree": 0}, "mean_difference": 0.035, "mean_absolute_difference_as_percent_of_the_mean_size": 4.3, "mean_absolute_difference_in_changes_between_members_as_percent_of_their_mean_size": 6.1}, "RPBE against r²SCAN+rVV10": {"on_each_member's_sign": {"agree": 2, "disagree": 0}, "on_each_pair's_order": {"agree": 1, "disagree": 0}, "mean_difference": 0.515, "mean_absolute_difference_as_percent_of_the_mean_size": 64.0, "mean_absolute_difference_in_changes_between_members_as_percent_of_their_mean_size": 59.2}}}, {"quantity": "the reaction energy, in eV", "methods_and_checks": [{"for": ["H₂O"], "about": "Plane-wave PAW DFT on slabs in the DFT code, with no zero-point terms. A learned potential proposed the structures, r²SCAN+rVV10 converged them, and any other method is a single point on those. Where 17 saddles from the same search were set against experiments, mostly for small molecules on silicon and metals, r²SCAN+rVV10's energy from the gas was off by 0.38 eV on average (70% of their mean size), and too low in 16. Against seven measured activation energies of eliminations from silanes, halodisilanes and germanes in the gas, r²SCAN+rVV10 with zero-point terms was off by 0.18 eV on average (8%), and missed our mark on the changes between like reactions (0.28 eV off, or about 100% of their mean size). On those molecules ωB97M-V (7%) and CCSD(T) (5%) met our marks. The highest step of one atom's removal didn't predict the measured activation energies of eight whole etches of Si and SiO₂, and missed our mark. Three of those, all by halogens or their atoms, had a stage for which no path to a stable product was found, and the other five were off by 0.8 eV on average (about 80%). RPBE has no dispersion term, so can put a state that dispersion binds, as it does a large adsorbed molecule, far too high. The methods' agreement is therefore also counted without it. A relay comes back unchanged, so it can't change this energy. Any differences here only show which forms of the surface and the product each case's search found."}, {"for": ["none"], "about": "Plane-wave PAW DFT on slabs in the DFT code, with no zero-point terms. A learned potential proposed the structures, r²SCAN+rVV10 converged them, and any other method is a single point on those. Where 17 saddles from the same search were set against experiments, mostly for small molecules on silicon and metals, r²SCAN+rVV10's energy from the gas was off by 0.38 eV on average (70% of their mean size), and too low in 16. Against seven measured activation energies of eliminations from silanes, halodisilanes and germanes in the gas, r²SCAN+rVV10 with zero-point terms was off by 0.18 eV on average (8%), and missed our mark on the changes between like reactions (0.28 eV off, or about 100% of their mean size). On those molecules ωB97M-V (7%) and CCSD(T) (5%) met our marks. The highest step of one atom's removal didn't predict the measured activation energies of eight whole etches of Si and SiO₂, and missed our mark. Three of those, all by halogens or their atoms, had a stage for which no path to a stable product was found, and the other five were off by 0.8 eV on average (about 80%). RPBE has no dispersion term, so can put a state that dispersion binds, as it does a large adsorbed molecule, far too high. The methods' agreement is therefore also counted without it. A value “on a cluster” is a hybrid's on the slab, corrected to the named method on a cluster that is cut from it, and so isn't independent of that hybrid's. A relay comes back unchanged, so it can't change this energy. Any differences here only show which forms of the surface and the product each case's search found."}], "members": [{"member": "H₂O", "note": "Its own record lists a doubt.", "r²SCAN+rVV10": -0.07, "HSE06-D3(BJ)": 0.17, "rev-vdW-DF2": 0.01, "RPBE": 0.38, "ωB97M-V": -0.04}, {"member": "none", "note": "Its own record lists a doubt.", "r²SCAN+rVV10": -0.07, "CCSD(T) on a cluster": 0.09, "HSE06-D3(BJ)": 0.17, "rev-vdW-DF2": 0.01, "RPBE": 0.38, "ωB97M-V": -0.04}], "agreement": {"margin": 0.03, "all methods but RPBE and CCSD(T) on a cluster": {"on_each_member's_sign": {"agree": 0, "disagree": 2}, "on_each_pair's_order": {"agree": 0, "disagree": 0, "too_close_to_tell": 1}}, "all methods": {"on_each_member's_sign": {"agree": 0, "disagree": 2}, "on_each_pair's_order": {"agree": 0, "disagree": 0, "too_close_to_tell": 1}}, "HSE06-D3(BJ) against r²SCAN+rVV10": {"on_each_member's_sign": {"agree": 0, "disagree": 2}, "on_each_pair's_order": {"agree": 0, "disagree": 0, "too_close_to_tell": 1}, "mean_difference": 0.24, "mean_absolute_difference_as_percent_of_the_mean_size": 342.9, "mean_absolute_difference_in_changes_between_members_as_percent_of_their_mean_size": null}, "rev-vdW-DF2 against r²SCAN+rVV10": {"on_each_member's_sign": {"agree": 0, "disagree": 0, "too_close_to_tell": 2}, "on_each_pair's_order": {"agree": 0, "disagree": 0, "too_close_to_tell": 1}, "mean_difference": 0.08, "mean_absolute_difference_as_percent_of_the_mean_size": 114.3, "mean_absolute_difference_in_changes_between_members_as_percent_of_their_mean_size": null}, "ωB97M-V against r²SCAN+rVV10": {"on_each_member's_sign": {"agree": 2, "disagree": 0}, "on_each_pair's_order": {"agree": 0, "disagree": 0, "too_close_to_tell": 1}, "mean_difference": 0.03, "mean_absolute_difference_as_percent_of_the_mean_size": 42.9, "mean_absolute_difference_in_changes_between_members_as_percent_of_their_mean_size": null}, "RPBE against r²SCAN+rVV10": {"on_each_member's_sign": {"agree": 0, "disagree": 2}, "on_each_pair's_order": {"agree": 0, "disagree": 0, "too_close_to_tell": 1}, "mean_difference": 0.45, "mean_absolute_difference_as_percent_of_the_mean_size": 642.9, "mean_absolute_difference_in_changes_between_members_as_percent_of_their_mean_size": null}}}]}